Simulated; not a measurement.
{"formula": "Na2H2Te", "space_group": "C2/c", "property": "orbital make-up of the electronic states", "method": {"name": "r²SCAN, with Löwdin's projections of the states", "program": "our DFT code", "known_error": "In our tests on 61 crystals, our DFT code and VASP agreed within 0.05 eV on a centre and 1 point on a share nine times in ten, but another choice of orbitals often changes a share by 10 to 60% of itself, and typically moves a centre by 0.1 eV, or by 0.3 for an early metal's d and 0.7 for a metal's p."}, "notes": ["Our DFT code projects the states on free atoms' orbitals, made orthogonal by Löwdin's method, and our own script averages over energy, so counts and shares are approximate.", "A shell's centre is the mean energy of the middle 80% of its filled states, over all its element's atoms, and its marks are the means around their 10% and 90% points. Its count includes its share of the bonds, so a formally empty shell has one too.", "Energies are from the valence-band top, and states are counted down to −12 eV, or −17 for Te 5s and Te 5p. A shell may have gaps between its marks, so its centre is a mean and needn't be a level. Weight in a distant band can pull a mark far out, and the centre too.", "The shares of the highest filled and the lowest empty state are means over any states that are degenerate with them. Those within 0.3 eV can differ, since a flatter band nearby can outweigh that state.", "These states are calculated without spin–orbit coupling, which would split Te 5p.", "The remaining notes are on the crystal's structure and ground state.", "The gap in r²SCAN is typically 20 to 30% too narrow, by our tests.", "With spin–orbit coupling a gap in r²SCAN is usually too narrow, so it needn't be nearer the real one than the gap without."], "caution": "Some of these results are doubtful; see the notes after them.", "structure": {"cell": {"a": 9.122, "b": 5.184, "c": 9.042, "beta": 110.47}, "sites": [["Na", "8f", 0.1262, 0.2382, 0.1262], ["H", "8f", 0.2212, 0.3004, 0.4779], ["Te", "4e", 0, 0.735, 0.25]], "relaxed_in": "r²SCAN", "starting_structure": "a calculated one from the Alexandria database"}, "values": {"filled_shells": {"H 1s": {"electrons_per_atom": 1.0, "centre_eV": -6.44, "lower_mark_eV": -6.5, "upper_mark_eV": -5.4}, "Te 5s": {"electrons_per_atom": 1.8, "centre_eV": -9.13, "lower_mark_eV": -9.3, "upper_mark_eV": -8.9}, "Te 5p": {"electrons_per_atom": 5.3, "centre_eV": -0.6, "lower_mark_eV": -1.2, "upper_mark_eV": -0.2}}, "shares_within_0.3_eV_of_the_valence_band_top_percent": {"Te 5p": 97, "H 1s": 1, "the rest": 2}, "shares_within_0.3_eV_of_the_conduction_band_bottom_percent": {"Te 5s": 11, "H 1s": 8, "Te 5p": 2, "the rest": 78}, "shares_of_the_highest_filled_state_percent": {"Te 5p": 99, "the rest": 1}, "shares_of_the_lowest_empty_state_percent": {"Te 5s": 12, "H 1s": 8, "the rest": 79}}, "ground_state": {"method": "r²SCAN", "program": "our DFT code", "energy_above_hull_meV_per_atom": 23, "magnetic_order": "none"}, "notes_on_the_results": {"notes": ["The rest of the states lies in shells that aren't named, such as most elements' outer s, or in no orbital, as between the atoms. At the conduction-band bottom it is so large that the named shells are a poor description. Most metals' empty p shells aren't projected on, so their neighbours' counts and shares take in part of that weight."]}, "run_times": {"this_property": ["Our DFT code, r²SCAN single point with density of states (10 atoms, 6×6×6 k-mesh, 13×13×13 k-mesh for the density of states): 34 s on 16 vCPUs (Intel Xeon)."]}}